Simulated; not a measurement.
{"formula": "Sr4Rh2ZrO9", "space_group": "P321", "property": "electric field gradients and quadrupole couplings", "method": {"name": "r²SCAN", "program": "dft", "known_error": "In our tests on 74 crystals, 83 quadrupole couplings of various elements lay typically 10% from the measured ones, and within 25% four times in five, though small ones can be far off."}, "notes": ["The gradients are for atoms at rest. Vzz is the tensor's principal value of largest size. A coupling is the size of eQVzz/h, for the isotope's tabulated quadrupole moment Q (Stone, IAEA, INDC(NDS)-0833, 2021). A site's number counts its element's sites in the structure's order.", "The remaining notes are on the crystal's structure and ground state.", "In our tests on compounds of Rh, Ir, Pd, Pt or Au with oxygen or a halogen, the gap in r²SCAN was typically 30 to 50% narrower than HSE06's, which may itself be too wide."], "values": {"sites": {"Sr1": {"Vzz_1e21_V_per_m2": 4.46, "asymmetry": 0.78, "isotope": "87Sr", "quadrupole_coupling_size_MHz": 32.9, "highest_NQR_line_MHz": 5.2}, "Sr2": {"Vzz_1e21_V_per_m2": -4.87, "asymmetry": 0.61, "isotope": "87Sr", "quadrupole_coupling_size_MHz": 35.9, "highest_NQR_line_MHz": 5.8}, "Sr3": {"Vzz_1e21_V_per_m2": 5.39, "asymmetry": 0.74, "isotope": "87Sr", "quadrupole_coupling_size_MHz": 39.7, "highest_NQR_line_MHz": 6.32}, "Rh1": {"Vzz_1e21_V_per_m2": 4.51, "asymmetry": 0.0}, "Rh2": {"Vzz_1e21_V_per_m2": 4.07, "asymmetry": 0.0}, "Rh3": {"Vzz_1e21_V_per_m2": 3.66, "asymmetry": 0.0}, "Zr1": {"Vzz_1e21_V_per_m2": -16.7, "asymmetry": 0.0, "isotope": "91Zr", "quadrupole_coupling_size_MHz": 71.2, "highest_NQR_line_MHz": 21.4}, "Zr2": {"Vzz_1e21_V_per_m2": -17.1, "asymmetry": 0.0, "isotope": "91Zr", "quadrupole_coupling_size_MHz": 73.0, "highest_NQR_line_MHz": 21.9}, "O1": {"Vzz_1e21_V_per_m2": -8.76, "asymmetry": 0.26, "Vzz_axis": "at right angles to c", "isotope": "17O", "quadrupole_coupling_size_MHz": 5.42, "highest_NQR_line_MHz": 1.61}, "O2": {"Vzz_1e21_V_per_m2": 6.49, "asymmetry": 0.17, "Vzz_axis": "towards a neighbouring Rh", "isotope": "17O", "quadrupole_coupling_size_MHz": 4.02, "highest_NQR_line_MHz": 1.2}, "O3": {"Vzz_1e21_V_per_m2": -8.9, "asymmetry": 0.14, "Vzz_axis": "at right angles to c", "isotope": "17O", "quadrupole_coupling_size_MHz": 5.51, "highest_NQR_line_MHz": 1.65}, "O4": {"Vzz_1e21_V_per_m2": 7.47, "asymmetry": 0.16, "Vzz_axis": "towards a neighbouring Rh", "isotope": "17O", "quadrupole_coupling_size_MHz": 4.62, "highest_NQR_line_MHz": 1.38}, "O5": {"Vzz_1e21_V_per_m2": 7.3, "asymmetry": 0.07, "Vzz_axis": "towards a neighbouring Rh", "isotope": "17O", "quadrupole_coupling_size_MHz": 4.52, "highest_NQR_line_MHz": 1.35}}}, "structure": {"cell": {"a": 9.701, "c": 8.145}, "sites": [["Sr", "3e", 0.3693, 0, 0], ["Sr", "3f", 0.3209, 0, 0.5], ["Sr", "6g", 0.0367, 0.7003, 0.7469], ["Rh", "2c", 0, 0, 0.3333], ["Rh", "2d", "1/3", "2/3", 0.5703], ["Rh", "2d", "1/3", "2/3", 0.9037], ["Zr", "1a", 0, 0, 0], ["Zr", "2d", "1/3", "2/3", 0.24], ["O", "3f", 0.8431, 0, 0.5], ["O", "6g", 0.0032, 0.1656, 0.1736], ["O", "6g", 0.1611, 0.5155, 0.7369], ["O", "6g", 0.1782, 0.684, 0.0632], ["O", "6g", 0.1867, 0.6935, 0.4114]], "relaxed_in": "r²SCAN", "starting_structure": "a guess, made by putting other elements into another crystal's structure, and relaxing or resizing it with learned potentials"}, "ground_state": {"method": "r²SCAN", "program": "dft", "energy_above_hull_meV_per_atom": 0, "magnetic_order": "none"}, "notes_on_the_results": {"notes": ["By Löwdin's projections, O1's p orbital along the axis of Vzz holds 1.79 electrons, and the two across it 1.57 each on average; O3's p orbital along the axis of Vzz holds 1.79 electrons, and the two across it 1.58 each on average; O4's p orbital along the axis of Vzz holds 1.53 electrons, and the two across it 1.71 each on average. These counts move charge from anions to cations, so they compare only between sites with like neighbours, and to about 0.03 electron. In our tests such counts followed large changes of a gradient, but not always those of about 10%."]}, "run_times": {"this_property": ["r²SCAN single point with electric field gradients (48 atoms, 80 k-points): 32 s on 16 vCPUs (AMD EPYC).", "r²SCAN single point (48 atoms, 80 k-points): 54 s on 16 vCPUs (AMD EPYC).", "Together these used 23 vCPU-minutes."]}}